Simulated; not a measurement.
{"formula": "Ag2PdO2", "space_group": "Immm", "property": "relaxed structure and ground state", "method": {"name": "LAK", "program": "VASP 6.6.1", "in_general": "The crystal is relaxed with density functional theory in VASP, a plane-wave PAW code, using LAK, a meta-GGA functional, with spin. DFT starts from a learned potential's guess (PET-MAD or PET-OMat) where that lies near the starting structure, and from the starting structure too where the guess goes far. A few collinear magnetic orders are tried wherever a moment survives, and the relaxation keeps the starting symmetry unless such an order lowers it. All this is at 0 K, for perfectly ordered crystals, without zero-point energy, spin–orbit coupling, a Hubbard U or long-range dispersion forces. VASP gives the energies, forces and stresses, and our own optimiser moves the atoms and the cell, with the stress corrected for the finite cutoff."}, "values": {"volume_Å3_per_atom": 14.65, "density_g_per_cm3": 8.03, "formation_energy_eV_per_atom": -0.459, "band_gap_eV": 0.3, "least_direct_gap_eV": 1.17, "magnetic_order": "none"}, "structure": {"cell": {"a": 3.086, "b": 4.623, "c": 10.272}, "sites": [["Ag", "4i", 0, 0, 0.3527], ["Pd", "2a", 0, 0, 0], ["O", "4j", 0.5, 0, 0.1353]], "relaxed_in": "LAK", "starting_structure": "a measured one from the Crystallography Open Database", "before_relaxation": {"space_group": "Immm", "cell": {"a": 3.008, "b": 4.555, "c": 9.898}, "sites": [["Ag", "4i", 0, 0, 0.3576], ["Pd", "2a", 0, 0, 0], ["O", "4j", 0.5, 0, 0.1373]]}}, "measured": ["Measured at an unlisted temperature: a = 3.008 Å, b = 4.555 Å and c = 9.898 Å (Schreyer and Jansen, Solid State Sciences, 2001; COD 1509691). The relaxed volume is 8.1% larger. In the measured cell, the relaxed fractional coordinates put every atom within 0.05 Å of its measured place."], "notes_on_the_results": {"notes": ["Relaxed Ag₂PdO₂: space group Immm, 5 atoms in the primitive cell, 14.65 Å³ per atom, 8.03 g/cm³", "Neighbours: Ag has 4 O (2 at 2.31 and 2 at 2.71 Å, the nearest two 174° apart) and 3 Ag (1 at 3.03 and 2 at 3.09 Å) [AgO₄, with angles of 69, 93 and 174°]. Pd has 4 O at 2.08 Å [PdO₄ square, angles 84 to 96°]. O has 2 Pd at 2.08 Å (96° apart) and 4 Ag (2 at 2.31 and 2 at 2.71 Å). The shortest Pd–Pd distance is 3.09 Å and Ag–Pd 3.16 Å.", "The strongest bonds, judged by their lengths, form layers, but the longer bonds between those, of which the shortest is Ag–O at 2.71 Å, add up to enough for the network to count as three-dimensional.", "Formation energy: −0.459 eV per atom, from fcc Ag (space group Fm-3m), fcc Pd (space group Fm-3m, ferromagnetic in LAK, unlike the real metal) and O₂ molecules.", "Magnetism: no moments survive from a start with parallel spins.", "Band gap (LAK): 0.30 eV, indirect, from the zone-boundary point k = (0.5, 0.5, 0.5) to Γ. The least direct gap is 1.17 eV, at Γ. Here k is in the reciprocal axes of the conventional cell."]}, "run_times": {"this_calculation": ["VASP, LAK single point, 2 runs (5 atoms): 52 s (64 k-points, spin-polarised, light settings) and 96 s (384 k-points) on 4 vCPUs (Intel Xeon).", "The learned potential PET-OMat, finite-difference Hessian to precondition DFT's relaxation, 2 runs (5 atoms): 12 to 13 s each on 4 vCPUs.", "VASP, LAK relaxation (5 atoms, 135 k-points, 5 steps): 3.8 min on 4 vCPUs (Intel Xeon).", "VASP, LAK relaxation (5 atoms, 320 k-points, 3 steps): 2.5 min on 16 vCPUs (AMD EPYC).", "VASP, LAK single point with band energies (5 atoms, 320 k-points, bands at 258 k-points): 6.6 min on 4 vCPUs (Intel Xeon).", "Together these used 94 vCPU-minutes."]}}